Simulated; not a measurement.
{"material": "amorphous SiO₂/largely crystalline HfO₂ with an oxide layer of 75% Nb and 25% Be", "family": "dipole layers between amorphous silica and largely crystalline hafnia", "design": {"dopant": "Nb", "codopant": "Be", "share": 25}, "added_cations_1e14_per_cm2": {"Be": 1.81, "Nb": 5.44}, "method": "Learned potentials made this structure. NEP89 quenched the two films, and PET-MAD relaxed them, and then, with every mass set to 25 u, melted the middle of the stack at 5000 K, held it at 3200 K for 4.5 ps, cooled it to 1400 K in 9 ps and then to 100 K, and relaxed it. r²SCAN at 500 eV (PAW, Γ point, dipole correction) then relaxed it for up to 12 steps, towards 0.12 eV/Å. Atoms tagged 0 stayed where the potentials put them, and those tagged 2 moved as one body. The undoped stacks' and crystalline oxides' values were calculated beforehand in the DFT code, with the same PAW files. A threshold shift is the vacuum step of a blank, which is the same stack with a layer of HfO₂, less this stack's.", "check_against_measurements": "This method missed its check: for six elements, differences between mean shifts were 0.32 V off, where 0.25 was allowed and predicting no change gives 0.44. That supports a large change's direction, and not its size. The other quantities are unchecked. No measured shift was compared for Be. No measured shift was compared for Nb.", "limits": "There is no silicon channel, gate metal or fixed charge, and the layer was put at the interface by hand. The potentials have no explicit long-range electrostatics. PET-MAD's energies favour large dipoles more than r²SCAN's do, so it probably exaggerates differences between layers. The slab's free faces can set its gap. The melt's height is fixed by an assumed volume for each oxide, which the added thickness mostly repeats.", "note": "This is one small glass. Its step scatters from glass to glass by 0.6 to 1.2 V, depending on the layer, so only the mean of many is a prediction. A state's shares are as the DFT code divides it among the atoms, and another division would give other shares.", "zero_of_the_shifts": "The blank only adds HfO₂ to HfO₂, which should shift nothing, yet its vacuum step lies 0.26 ± 0.05 V from that of the stack with no layer, for an unknown cause. So the zero of these shifts is unsure by about that much, and those from the blank were mostly more negative than the measured ones. This layer's mean shift is negative from the blank and positive from the stack with no layer, so the calculation doesn't show which way it moves a threshold.", "threshold_shift_of_all_cells_V": {"mean": -0.161, "standard_error": 0.064, "cells": 128, "mean_from_the_stack_with_no_layer": 0.104}, "r2SCAN": {"vacuum_step_hafnia_less_silica_eV": -1.537, "slab_gap_eV": 3.291, "highest_filled_state_shares": {"Si": 0.03, "O": 0.94, "Hf": 0.0, "Be": 0.02, "Nb": 0.01}, "lowest_empty_state_shares": {"Si": 0.01, "O": 0.32, "Hf": 0.02, "Be": 0.0, "Nb": 0.65}, "threshold_shift_V": 0.164, "largest_force_left_eV_per_angstrom": 0.11, "dopants": {"Be": {"effective_coordination_number": 2.96, "oxygen_bond_angstrom": 1.572, "share_of_its_oxygens_on_Si": 0.17, "share_of_its_oxygens_on_Hf": 0.17}, "Nb": {"effective_coordination_number": 4.49, "oxygen_bond_angstrom": 1.915, "share_of_its_oxygens_on_Si": 0.3, "share_of_its_oxygens_on_Hf": 0.39}}, "Si_O_Si_bridges": 44, "oxygens_on_one_Si": 8, "O_O_bonds": 0}, "structure_from_the_learned_potentials": {"cell_angstrom": [10.5, 10.5, 29.0], "elements": "Si Si Si O Si O Si O O O O Si Si Si Si O O Si O Si Si O O Si O Si O O Si O O Si O Si O Si Si O Si Si Si O O O O O O O O Si O O O O Si O O O O O O O O O O O O O O O O O O Hf Hf O O O O O O O O O Hf O O O O O O O O Hf O O O Hf O Hf O O Hf O Hf Hf Hf O O O Hf O O Hf Hf O O Hf O O Hf Hf O O O Hf Hf O O Hf Hf O Hf O O O O Hf Hf O O Hf O O Be Be Nb O O Nb O O O Nb O O O Nb Nb O O O O O Nb O O O O", "tags": "1011110001110111010111011010011010000100011100000101010010010000010101112111121121112221222121112212112211222222221122221121211112112121121212211111111111111111111111111", "positions_angstrom": [[3.064, 6.528, 11.372], [4.583, 10.281, 6.085], [5.91, 5.69, 11.091], [8.004, 9.108, 12.135], [9.181, 8.076, 11.619], [8.262, 3.728, 10.026], [7.96, 3.932, 8.47], [3.571, 0.845, 5.327], [2.392, 4.998, 7.589], [5.979, 3.139, 14.715], [6.019, 6.636, 9.737], [8.468, 4.327, 12.584], [2.43, 1.911, 5.844], [2.554, 1.557, 11.234], [5.149, 2.694, 10.453], [2.769, 0.908, 9.755], [4.439, 0.126, 7.688], [1.024, 4.124, 12.222], [9.932, 1.533, 7.343], [8.02, 2.244, 10.713], [7.438, 9.225, 13.675], [4.617, 6.336, 11.884], [4.771, 2.489, 8.865], [2.365, 9.31, 12.814], [5.391, 4.247, 10.609], [3.667, 1.329, 8.489], [3.086, 6.441, 9.738], [2.744, 3.464, 5.415], [8.448, 7.494, 6.641], [9.794, 7.466, 12.999], [8.76, 9.714, 14.615], [3.612, 7.319, 6.372], [2.09, 5.323, 11.942], [7.721, 10.218, 5.903], [0.664, 5.128, 5.723], [2.115, 6.365, 8.42], [6.062, 6.389, 8.11], [6.466, 1.798, 10.714], [2.249, 4.91, 5.964], [8.604, 1.15, 8.197], [9.87, 1.815, 5.739], [1.441, 2.762, 11.379], [10.261, 8.703, 10.491], [8.778, 6.922, 10.474], [9.361, 3.34, 5.402], [0.924, 1.578, 5.274], [7.606, 2.42, 8.012], [9.434, 7.773, 7.919], [8.337, 8.736, 5.601], [9.934, 7.458, 9.417], [4.711, 6.505, 7.25], [4.01, 2.236, 11.52], [7.852, 10.403, 7.516], [6.953, 7.713, 14.097], [9.651, 4.77, 6.145], [9.295, 4.494, 7.718], [0.657, 6.446, 9.128], [6.132, 10.405, 5.558], [3.072, 6.178, 5.315], [10.0, 4.668, 12.042], [4.128, 8.732, 5.785], [7.008, 7.414, 7.335], [8.808, 6.131, 5.811], [6.715, 4.896, 8.1], [2.352, 7.602, 7.381], [2.217, 0.274, 12.126], [8.712, 0.802, 5.16], [2.488, 7.98, 11.863], [2.51, 1.845, 7.471], [8.839, 1.124, 9.824], [7.246, 5.328, 12.001], [8.369, 2.674, 12.225], [8.668, 1.673, 23.767], [3.213, 6.905, 19.65], [8.351, 10.432, 19.741], [4.64, 6.886, 18.257], [8.945, 7.054, 15.704], [8.637, 3.423, 21.812], [1.966, 7.117, 17.8], [9.763, 3.431, 18.306], [0.983, 8.659, 23.84], [4.504, 8.601, 20.201], [0.032, 9.163, 16.384], [2.005, 8.564, 19.895], [4.792, 5.161, 22.297], [8.671, 8.665, 23.776], [8.635, 10.412, 21.82], [7.183, 7.03, 18.006], [5.912, 3.414, 22.0], [3.422, 1.665, 23.779], [8.64, 6.923, 21.811], [4.54, 1.782, 20.124], [0.667, 6.917, 22.011], [3.214, 3.41, 19.564], [4.498, 3.286, 17.834], [9.783, 5.167, 20.166], [3.423, 8.656, 23.767], [7.381, 6.914, 23.393], [0.465, 1.685, 16.116], [10.048, 5.169, 22.298], [8.282, 1.84, 15.496], [6.938, 3.345, 18.212], [7.376, 3.418, 23.393], [3.388, 6.894, 21.819], [8.446, 6.948, 19.698], [3.025, 10.381, 19.749], [10.048, 8.664, 22.31], [3.382, 10.418, 21.822], [3.383, 3.405, 21.813], [3.421, 5.152, 23.773], [10.048, 1.666, 22.305], [0.981, 1.667, 23.835], [0.978, 5.167, 23.831], [7.379, 10.416, 23.401], [5.776, 8.696, 18.523], [9.914, 6.876, 18.29], [0.66, 3.416, 22.014], [2.132, 10.412, 23.41], [6.232, 8.662, 23.824], [0.661, 10.414, 22.027], [8.341, 3.428, 19.726], [5.9, 5.175, 18.316], [6.227, 5.165, 23.822], [5.984, 8.654, 16.365], [8.668, 5.173, 23.764], [0.464, 5.119, 18.4], [5.839, 1.569, 18.544], [4.434, 10.35, 18.388], [7.281, 1.656, 20.052], [2.131, 6.908, 23.404], [0.606, 8.599, 18.359], [0.41, 4.879, 16.311], [4.791, 1.666, 22.303], [9.797, 8.823, 19.98], [6.229, 1.671, 23.826], [9.816, 1.588, 20.168], [7.277, 5.249, 19.822], [4.799, 8.66, 22.3], [0.551, 1.745, 18.532], [5.907, 10.415, 22.016], [6.963, 10.371, 18.283], [2.132, 3.412, 23.402], [5.913, 6.911, 22.002], [4.563, 5.017, 20.022], [7.557, 3.114, 14.78], [2.466, 7.608, 16.35], [4.582, 9.942, 15.229], [2.03, 5.178, 19.692], [6.182, 5.483, 16.25], [1.293, 3.479, 15.638], [9.374, 0.456, 17.883], [1.501, 10.449, 18.302], [1.773, 3.317, 17.913], [10.495, 7.983, 14.761], [6.209, 10.175, 14.079], [2.03, 1.761, 19.944], [3.102, 3.857, 15.577], [7.086, 7.065, 15.888], [9.414, 0.526, 15.981], [3.773, 9.337, 13.642], [7.249, 8.617, 20.003], [8.341, 4.265, 14.179], [1.493, 7.081, 15.23], [3.645, 1.175, 14.986], [4.629, 2.611, 15.77], [5.555, 1.138, 16.519], [1.063, 9.271, 13.775], [1.071, 3.621, 13.796], [3.392, 8.835, 16.158]]}, "structure_after_r2SCAN": {"cell_angstrom": [10.5, 10.5, 29.0], "elements": "Si Si Si O Si O Si O O O O Si Si Si Si O O Si O Si Si O O Si O Si O O Si O O Si O Si O Si Si O Si Si Si O O O O O O O O Si O O O O Si O O O O O O O O O O O O O O O O O O Hf Hf O O O O O O O O O Hf O O O O O O O O Hf O O O Hf O Hf O O Hf O Hf Hf Hf O O O Hf O O Hf Hf O O Hf O O Hf Hf O O O Hf Hf O O Hf Hf O Hf O O O O Hf Hf O O Hf O O Be Be Nb O O Nb O O O Nb O O O Nb Nb O O O O O Nb O O O O", "tags": "1011110001110111010111011010011010000100011100000101010010010000010101112111121121112221222121112212112211222222221122221121211112112121121212211111111111111111111111111", "positions_angstrom": [[3.129, 6.57, 11.351], [4.583, 10.281, 6.085], [5.961, 5.701, 11.071], [8.262, 9.18, 12.058], [9.39, 8.116, 11.547], [8.283, 3.723, 10.022], [7.96, 3.932, 8.47], [3.571, 0.845, 5.327], [2.392, 4.998, 7.589], [6.357, 2.939, 14.457], [6.059, 6.662, 9.731], [8.574, 4.366, 12.497], [2.43, 1.911, 5.844], [2.6, 1.579, 11.194], [5.18, 2.717, 10.435], [2.808, 0.862, 9.755], [4.439, 0.126, 7.688], [1.119, 4.126, 12.105], [9.932, 1.533, 7.343], [8.045, 2.243, 10.714], [7.7, 9.16, 13.593], [4.674, 6.343, 11.871], [4.771, 2.489, 8.865], [2.533, 9.373, 12.81], [5.438, 4.27, 10.566], [3.667, 1.329, 8.489], [3.103, 6.503, 9.718], [2.744, 3.464, 5.415], [8.448, 7.494, 6.641], [10.085, 7.483, 12.868], [9.005, 9.574, 14.556], [3.612, 7.319, 6.372], [2.162, 5.349, 11.88], [7.721, 10.218, 5.903], [0.664, 5.128, 5.723], [2.115, 6.365, 8.42], [6.062, 6.389, 8.11], [6.49, 1.818, 10.731], [2.249, 4.91, 5.964], [8.604, 1.15, 8.197], [9.87, 1.815, 5.739], [1.484, 2.784, 11.218], [10.424, 8.696, 10.372], [8.875, 6.952, 10.477], [9.361, 3.34, 5.402], [0.924, 1.578, 5.274], [7.606, 2.42, 8.012], [9.434, 7.773, 7.919], [8.337, 8.736, 5.601], [9.993, 7.437, 9.371], [4.711, 6.505, 7.25], [4.032, 2.286, 11.495], [7.852, 10.403, 7.516], [7.265, 7.606, 13.893], [9.651, 4.77, 6.145], [9.295, 4.494, 7.718], [0.652, 6.365, 9.09], [6.132, 10.405, 5.558], [3.072, 6.178, 5.315], [10.098, 4.664, 11.933], [4.128, 8.732, 5.785], [7.008, 7.414, 7.335], [8.808, 6.131, 5.811], [6.715, 4.896, 8.1], [2.352, 7.602, 7.381], [2.296, 0.334, 12.145], [8.712, 0.802, 5.16], [2.592, 8.026, 11.873], [2.51, 1.845, 7.471], [8.85, 1.119, 9.823], [7.312, 5.328, 11.954], [8.437, 2.692, 12.215], [9.142, 1.518, 23.518], [3.668, 6.745, 19.423], [8.806, 10.29, 19.497], [5.079, 6.724, 18.04], [9.281, 6.899, 15.52], [9.112, 3.269, 21.564], [2.398, 6.896, 17.581], [10.233, 3.294, 18.078], [1.457, 8.504, 23.592], [4.967, 8.467, 19.955], [0.334, 9.03, 16.277], [2.476, 8.401, 19.661], [5.266, 5.007, 22.048], [9.146, 8.511, 23.528], [9.109, 10.258, 21.572], [7.608, 6.844, 17.764], [6.386, 3.26, 21.752], [3.896, 1.511, 23.53], [9.115, 6.769, 21.562], [4.993, 1.604, 19.874], [1.142, 6.763, 21.763], [3.662, 3.259, 19.344], [4.941, 3.165, 17.615], [10.249, 5.016, 19.93], [3.898, 8.502, 23.518], [7.856, 6.76, 23.144], [0.929, 1.558, 15.923], [10.522, 5.015, 22.049], [8.752, 1.771, 15.218], [7.398, 3.19, 17.973], [7.85, 3.264, 23.144], [3.863, 6.74, 21.57], [8.896, 6.789, 19.45], [3.48, 10.234, 19.498], [10.522, 8.51, 22.061], [3.856, 10.264, 21.573], [3.857, 3.251, 21.564], [3.896, 4.998, 23.524], [10.523, 1.512, 22.056], [1.455, 1.513, 23.586], [1.453, 5.012, 23.582], [7.854, 10.262, 23.152], [6.229, 8.532, 18.289], [10.359, 6.719, 18.061], [1.134, 3.262, 21.766], [2.607, 10.258, 23.162], [6.707, 8.508, 23.576], [1.135, 10.26, 21.778], [8.807, 3.273, 19.479], [6.342, 5.017, 18.106], [6.701, 5.011, 23.574], [6.356, 8.466, 16.163], [9.143, 5.019, 23.515], [0.937, 4.983, 18.179], [6.298, 1.416, 18.302], [4.856, 10.186, 18.097], [7.735, 1.503, 19.81], [2.606, 6.754, 23.155], [1.065, 8.424, 18.145], [0.842, 4.754, 16.113], [5.265, 1.512, 22.054], [10.264, 8.683, 19.734], [6.703, 1.517, 23.577], [10.278, 1.438, 19.927], [7.744, 5.09, 19.594], [5.274, 8.506, 22.052], [1.013, 1.605, 18.283], [6.381, 10.261, 21.768], [7.397, 10.214, 18.05], [2.606, 3.258, 23.153], [6.388, 6.756, 21.753], [5.032, 4.86, 19.803], [7.929, 3.008, 14.554], [2.853, 7.402, 16.125], [4.875, 9.875, 15.153], [2.498, 5.016, 19.488], [6.487, 5.309, 16.038], [1.726, 3.362, 15.434], [9.752, 0.439, 17.644], [1.924, 10.29, 18.094], [2.244, 3.178, 17.681], [10.782, 7.874, 14.647], [6.444, 10.079, 13.966], [2.486, 1.615, 19.706], [3.522, 3.801, 15.303], [7.414, 6.874, 15.652], [9.838, 0.436, 15.761], [3.98, 9.404, 13.55], [7.721, 8.458, 19.754], [8.538, 4.34, 14.1], [1.822, 6.986, 15.017], [3.912, 1.11, 14.993], [5.032, 2.545, 15.592], [5.984, 1.031, 16.285], [1.258, 9.343, 13.812], [1.279, 3.547, 13.64], [3.751, 8.652, 16.005]]}, "run_times": ["melt and quench of 2 cells with the learned potential PET-MAD, 64 runs (169 atoms): 3,645 to 6,798 s each on 4 vCPUs (AMD EPYC).", "r²SCAN relaxation, 128 runs (169 atoms): 113 to 1,267 s each on 16 vCPUs (AMD EPYC, Intel Xeon).", "HSE06 single point, 4 runs (169 atoms): 490 to 841 s each on 16 vCPUs (AMD EPYC, Intel Xeon)."]}